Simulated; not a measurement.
{"formula": "C7H2F4N2O", "space_group": "P2_1/c", "property": "spin–orbit splittings at the band edges", "method": {"name": "r²SCAN with spin–orbit coupling", "program": "dft", "known_error": "In our tests on 11 semiconductors with no atom heavier than tellurium, r²SCAN's split-off energies were typically 5% under the measured ones (in Carrier and Wei, arXiv:cond-mat/0403409), while its gaps are usually too narrow, and its spin splittings have had only one test against measurement (Sakano et al., arXiv:1205.3005)."}, "notes": ["The bands, and so the gap, were made self-consistent with spin–orbit coupling, with no atom moved.", "The crystal has an inversion, which with time reversal keeps every level twofold, so no band's spins are split.", "Coordinates of k are in the reciprocal axes of the conventional cell.", "The remaining notes are on the crystal's structure and ground state.", "In a crystal of molecules, the gap in r²SCAN+rVV10 was typically 35 to 45% narrower than by G₀W₀ in our tests."], "values": {"r²SCAN_gap_without_the_coupling_eV": 3.84, "r²SCAN_gap_with_the_coupling_eV": 3.84, "valence_top_at": "zone-boundary point k = (0.5, 0, 0)", "conduction_bottom_at": "Γ", "valence_spin_splitting_meV": 0, "valence_spin_splitting_coefficient_α_eV_Å": 0, "conduction_spin_splitting_meV": 0, "conduction_spin_splitting_coefficient_α_eV_Å": 0}, "structure": {"cell": {"a": 13.468, "b": 4.717, "c": 10.959, "beta": 100.15}, "sites": [["C", "4e", 0.0527, 0.1856, 0.4095], ["C", "4e", 0.2034, 0.5315, 0.9467], ["C", "4e", 0.2033, 0.1833, 0.5349], ["C", "4e", 0.289, 0.6917, 0.9452], ["C", "4e", 0.2882, 0.2415, 0.6217], ["C", "4e", 0.3748, 0.6302, 0.0315], ["C", "4e", 0.3747, 0.0841, 0.619], ["H", "4e", 0.0855, 0.6412, 0.7923], ["H", "4e", 0.0855, 0.0222, 0.0587], ["O", "4e", 0.0356, 0.7499, 0.6376], ["N", "4e", 0.1094, 0.5269, 0.8716], ["N", "4e", 0.1102, 0.1871, 0.0098], ["F", "4e", 0.2907, 0.6012, 0.3622], ["F", "4e", 0.2878, 0.0528, 0.2056], ["F", "4e", 0.4587, 0.721, 0.5326], ["F", "4e", 0.458, 0.1358, 0.7002]], "relaxed_in": "r²SCAN+rVV10", "starting_structure": "a measured one from the Crystallography Open Database"}, "ground_state": {"method": "r²SCAN+rVV10", "program": "dft", "energy_above_hull_meV_per_atom": 234, "magnetic_order": "none"}, "notes_on_the_results": {"notes": ["Without the coupling, neither edge is a threefold level that lies clear of the other bands, so no split-off energy is given.", "The remaining notes are on the crystal's structure and ground state.", "Its volume ends 8% smaller than in the measured structure from which it began. The calculation leaves out thermal and zero-point expansion."]}, "run_times": {"this_property": ["r²SCAN single point, 2 runs (64 atoms): 8 s (16 k-points) and 8 s (60 k-points) on 16 vCPUs (AMD EPYC).", "r²SCAN single point with band energies, 3 runs (64 atoms, 16 k-points): from 17 s (bands at 20 k-points) to 69 s (bands at 56 k-points) on 16 vCPUs (Intel Xeon), summing to 2.1 min.", "r²SCAN+SOC single point with band energies (64 atoms, 16 k-points, with a search for the band edges over many further k-points): 57 s on 16 vCPUs (Intel Xeon).", "Together these used 53 vCPU-minutes."]}}